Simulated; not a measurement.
{"formula": "Sr2AuZn", "space_group": "Amm2", "property": "plasma frequency and Fermi velocity", "method": {"name": "r²SCAN", "program": "The DFT code and BoltzTraP2 26.3.1", "known_error": "In our tests on 28 metals, its plasma frequencies missed the measured ones by 13% in the median and were mostly too high, most of all in the magnets Fe and FeSn, at 1.7 and 2.6 times the measured."}, "notes": ["BoltzTraP2 interpolated the bands from 268 irreducible k-points. The sums over the Fermi surface are at 300 K, without spin–orbit coupling. The plasma frequency is Drude's, unscreened. All electrons are taken to have one mean free path λ, which isn't calculated. Correlations that make electrons heavier are left out."], "values": {"plasma_frequency_eV": 3.82, "rms_fermi_velocity_1e5_m_per_s": 5.18, "resistivity_times_mean_free_path_1e-16_ohm_m2": 20.2, "lowest_plasma_frequency_eV": 2.96, "highest_plasma_frequency_eV": 4.57, "resistivity_times_mean_free_path_along_best_axis_1e-16_ohm_m2": 15.6, "resistivity_times_mean_free_path_along_worst_axis_1e-16_ohm_m2": 31.1}, "structure": {"cell": {"a": 4.557, "b": 4.557, "c": 11.674}, "sites": [["Sr", "2a", 0, 0, 0], ["Sr", "2b", 0.5, 0, 0.2847], ["Au", "2a", 0, 0, 0.7041], ["Zn", "2b", 0.5, 0, 0.5833]], "relaxed_in": "r²SCAN", "starting_structure": "a calculated one from the Alexandria database"}, "ground_state": {"method": "r²SCAN", "program": "dft", "energy_above_hull_meV_per_atom": 4, "magnetic_order": "none"}, "notes_on_the_results": {"notes": ["The plasma frequency is 4.57 eV along a, 3.77 along b and 2.96 along c, with a root mean square of 3.82. On their own k-mesh, these sums have 0.63 states per eV and atom at the Fermi level.", "The resistivity times λ is 15.6 × 10⁻¹⁶ Ω m² along a, 19.2 along b and 31.1 along c, with a harmonic mean of 20.2."]}, "run_times": {"this_property": ["r²SCAN single point with band energies, 3 runs (4 atoms, 420 k-points): from 26 s (bands at 112 k-points) to 45 s (bands at 320 k-points) on 4 vCPUs (AMD EPYC), summing to 1.9 min.", "BoltzTraP2, band interpolation and Boltzmann transport, 2 runs (4 atoms, 4 bands): 6 s (112 irreducible k-points) and 6 s (268 irreducible k-points) on 4 vCPUs (Intel Xeon).", "Together these used 8.5 vCPU-minutes."]}}